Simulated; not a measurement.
{"title": "the first reaction of F₂ near the Ge–Si dimer bond of (*Si)₂(*SiF)GeF, on Si(100)-(2×1), with one F on each dimer atom", "sort": "an etchant's first reaction at a bond", "process": "chemical etching, by neutral molecules or atoms in a vacuum, with no ions, light or solvent", "equation": "the surface + F₂(g) → F (on a further Si45 and a further Si53) + F (on its neighbour Si48), with the surface's Si45–Si53 parted", "notation": "A star marks an atom that is bound to the rest of the solid, a dot a dangling bond, and (g) one molecule or atom in the gas.", "surface": "Si(100)-(2×1), with one F on each dimer atom. Ge took the place of the reacting Si atom.", "molecules": ["F₂, fluorine"], "method": {"slab": "The slab was cut from the bulk crystal, with 7 atomic layers and an H-capped back. The lowest 2 layers and their H are held. For this record DFT relaxed all but the 32 held atoms of the slab's 80 (GeSi₅₅H₁₆F₈), in a periodic cell of 10.87 by 10.87 Å at 90° (1.18 nm²) that is 25 Å high.", "dft": "Plane-wave PAW DFT, with a cutoff of 570 eV (around which the plane waves fade out), a 2×2 mesh of k-points shifted from Γ by 0.5 and 0.5 of a step, Gaussian smearing of 0.01 eV and a dipole correction. Each gas is one molecule in a box, at the same cutoff. Structures were converged on r²SCAN+rVV10's own forces, to 0.03 eV/Å unless a doubt says otherwise, by our optimiser, in which a learned potential only chooses the next point. Each energy is then a single point with a search for lower electronic states, magnetic ones included. The values in HSE06-D3(BJ), rev-vdW-DF2 and RPBE are such single points on r²SCAN+rVV10's structures, and not those methods' own minima or saddles. RPBE has no dispersion term, so can put a state that dispersion binds, as it does a large adsorbed molecule, far too high.", "search": "Paths were searched with the potential PET-MAD (PET-MAD-S 1.6, learned from r²SCAN without spin), with D3(BJ) added. From 3 choices of reacting atoms it relaxed 80 poses with the bonds half made, tried to climb from 16 of them to saddles, and drove the bonds from 10 other starts, and found 10 paths, repeats included. The choices were of these sorts: end on; side on. 2 of the lowest paths were then tried in DFT. The record gives one that runs downhill from the gas if there is one, and otherwise the lowest, preferring those without side reactions. Each saddle has a negative curvature in DFT, and was followed down on both sides. A lower path, or another reaction altogether, may exist. Any barrier between the gas and the path's start wasn't searched for in DFT. Beside those counts, a second search from 40 new starts, with another learned potential, offered DFT no further path. Paths that begin after some other reaction were refused.", "zero_point_terms": "They are harmonic, from the vibrations of 9 atoms at and around the reacting bonds, with all the others held.", "warnings": "The optimiser's points go through the program's interface for dynamics, which can warn of a trajectory's energy whenever the search jumps to an unrelated structure. A real change of electronic state at a given structure shows against its single point, and is then listed as a doubt."}, "known_errors": ["Where 17 saddles from the same search were set against experiments, mostly for small molecules on silicon and metals, r²SCAN+rVV10's energy from the gas was off by 0.38 eV on average (70% of their mean size), and too low in 16. Against seven measured activation energies of eliminations from silanes, halodisilanes and germanes in the gas, r²SCAN+rVV10 with zero-point terms was off by 0.18 eV on average (8%), and missed our mark on the changes between like reactions (0.28 eV off, or about 100% of their mean size). On those molecules ωB97M-V (7%) and CCSD(T) (5%) met our marks. The highest step of one atom's removal didn't predict the measured activation energies of eight whole etches of Si and SiO₂, and missed our mark. Three of those, all by halogens or their atoms, had a stage for which no path to a stable product was found, and the other five were off by 0.8 eV on average (about 80%).", "In a random 44 steps with a whole barrier, a harder search from another seed moved that by a mean 0.04 eV (3%), and lowered no highest saddle by over 0.05 eV, but in two it found only a barrier 0.3 or 0.5 eV (5 or 48%) higher. Of eight with a partial or stray path, it lowered one by 1.05 eV (75% of those barriers' mean). Of 11 with no barrier, it gave a saddle in one. ", "Energies are electronic ones, extrapolated to no smearing, with no zero-point, thermal or entropy terms and no spin–orbit coupling. They hold for this slab and coverage, and the slab's size wasn't varied for this case.", "Only this bond was searched, so the etchant may react more easily at another. "], "doubts": ["Some of these results are doubtful; see the notes after them."], "reacting_bonds": {"mechanism_searched": "A search for the cleavage of just this bond found no path from the whole etchant and surface. So this one asked only for one F–F bond's parting beside it, and the equation tells what followed.", "how_the_search_began": "end on", "bonds_to_break": ["F81–F82"], "pairs_that_the_search_drew_together": ["Ge49–F81"]}, "outcome": "One saddle was found on the path.", "values": [{"quantity": "barrier", "definition": "The energy of the saddle less that of the path's start.", "eV": {"r²SCAN+rVV10": 0.05, "HSE06-D3(BJ)": 0.14, "rev-vdW-DF2": 0.01, "RPBE": 0.1}, "agreement": "The slab's 3 methods with dispersion span 0.13 eV.", "zero_point_term_to_add_eV": {"r²SCAN+rVV10": -0.02}}, {"quantity": "saddle's energy from the gas", "definition": "The energy of the saddle less that of the reactants apart. It's negative where the saddle lies below the gas's level.", "eV": {"r²SCAN+rVV10": -0.17, "HSE06-D3(BJ)": 0.16, "rev-vdW-DF2": -0.12, "RPBE": 0.35}, "agreement": "The slab's 3 methods with dispersion disagree on the sign, and span 0.33 eV, or 194% of r²SCAN+rVV10's value. RPBE, without dispersion, has the opposite sign to r²SCAN+rVV10.", "zero_point_term_to_add_eV": {"r²SCAN+rVV10": 0.0}}, {"quantity": "reverse barrier", "definition": "The energy of the saddle less that of the path's end.", "eV": {"r²SCAN+rVV10": 5.75, "HSE06-D3(BJ)": 5.77, "rev-vdW-DF2": 5.53, "RPBE": 5.22}, "agreement": "The slab's 3 methods with dispersion span 0.24 eV, or 4% of r²SCAN+rVV10's value.", "zero_point_term_to_add_eV": {"r²SCAN+rVV10": -0.05}}, {"quantity": "largest rise", "definition": "Each method's own largest rise from one state to a later one, between the reactants and the products, among the states that it calculated. In r²SCAN+rVV10 it's from the path's start to the saddle.", "eV": {"r²SCAN+rVV10": 0.05, "HSE06-D3(BJ)": 0.16, "rev-vdW-DF2": 0.01, "RPBE": 0.35}, "agreement": "The slab's 3 methods with dispersion span 0.15 eV.", "zero_point_term_to_add_eV": {"r²SCAN+rVV10": -0.02}}, {"quantity": "adsorption energy", "definition": "The energy of the path's start less that of the reactants apart. It's negative where the gas binds, before it reacts. Only places near the reacting sites were searched.", "eV": {"r²SCAN+rVV10": -0.22, "HSE06-D3(BJ)": 0.02, "rev-vdW-DF2": -0.13, "RPBE": 0.25}, "agreement": "The slab's 3 methods with dispersion lie on both sides of zero, and span 0.24 eV, or 109% of r²SCAN+rVV10's value. RPBE, without dispersion, has the opposite sign to r²SCAN+rVV10.", "zero_point_term_to_add_eV": {"r²SCAN+rVV10": 0.03}}, {"quantity": "reaction energy", "definition": "The energy of the path's end less that of the reactants apart. It's negative where the step releases energy. The product is the minimum in which this path ends, and may not be the lowest.", "eV": {"r²SCAN+rVV10": -5.92, "HSE06-D3(BJ)": -5.61, "rev-vdW-DF2": -5.64, "RPBE": -4.88}, "agreement": "The slab's 3 methods with dispersion agree on the sign, and span 0.31 eV, or 5% of r²SCAN+rVV10's value. RPBE, without dispersion, has the same sign as r²SCAN+rVV10.", "zero_point_term_to_add_eV": {"r²SCAN+rVV10": 0.05}}], "rate_constants": {"about": "log₁₀ of rates in s⁻¹ over one saddle at one site, by harmonic transition-state theory. Each takes its method's energies, and r²SCAN+rVV10's quantum vibrations of the atoms that the zero-point terms cover, with those under 50 cm⁻¹ raised to that. The spread is that of the methods with dispersion. It isn't the whole error, since tunnelling, other paths, anharmonic motion and the other atoms' entropy are left out. None is given where a barrier is too low for the theory, or from a molecule that the method binds by under 3kT. They haven't been checked against measurements, and aren't rates of growth or etching.", "tables": [{"of": "From the gas over the saddle. It's for a free site and an ideal gas at 1 Torr, and holds while adsorbed molecules mostly desorb again. None is given where they would mostly fill the site.", "rates": [{"celsius": 25, "log10_per_second": {"r²SCAN+rVV10": null, "HSE06-D3(BJ)": -0.4, "rev-vdW-DF2": 4.3, "RPBE": -3.6}}, {"celsius": 250, "log10_per_second": {"r²SCAN+rVV10": 4.2, "HSE06-D3(BJ)": 1.0, "rev-vdW-DF2": 3.7, "RPBE": -0.8}, "spread_in_decades": 3.2}, {"celsius": 600, "log10_per_second": {"r²SCAN+rVV10": 3.8, "HSE06-D3(BJ)": 1.9, "rev-vdW-DF2": 3.5, "RPBE": 0.8}, "spread_in_decades": 1.9}]}, {"of": "Backwards from the path's end over the saddle.", "rates": [{"celsius": 25, "log10_per_second": {"r²SCAN+rVV10": -83.4, "HSE06-D3(BJ)": -83.7, "rev-vdW-DF2": -79.6, "RPBE": -74.5}, "spread_in_decades": 4.1}, {"celsius": 250, "log10_per_second": {"r²SCAN+rVV10": -41.7, "HSE06-D3(BJ)": -41.8, "rev-vdW-DF2": -39.5, "RPBE": -36.6}, "spread_in_decades": 2.3}, {"celsius": 600, "log10_per_second": {"r²SCAN+rVV10": -19.5, "HSE06-D3(BJ)": -19.6, "rev-vdW-DF2": -18.2, "RPBE": -16.5}, "spread_in_decades": 1.4}]}]}, "notes": ["In the potential, 10 of the 10 paths that were found reached the product with no saddle."], "states": {"about": "All of these are r²SCAN+rVV10's, unless a key names another method. An atom's number is its place in the cell, and a bonded neighbour is any atom within about 1.3 times the sum of the covalent radii, which at a saddle can be a mere contact. Energies count from the surface before the step, with any arriving gas far away. An imaginary wavenumber is from DFT's curvature along a direction that the optimiser's model gave, so its size is a lower limit. Bader's charges are left out where their basins were doubtful, and on a slab with covalent bonds between like atoms, where their signs can mislead. Löwdin's are on another scale, and are too positive by the electrons that their orbitals miss, as their mean shows. A slab's gap and edges are those of the whole thin slab at its k-points, surface states and underside included, so they aren't the material's own. Those points omit Γ, so they can overstate even the slab's gap, and serve only to compare states. Where a molecule has no bound empty level, its LUMO is a state of its box. The dipole is the whole cell's, and is positive where its positive end is on top.", "in_order": [{"state": "the surface before the step", "is": "a minimum", "bonded_neighbours_Å": {"Ge49": "F73 1.75, Si48 2.39, Si41 2.39, Si52 2.46"}, "loewdin_charges_e": {"Ge49": 0.53, "mean of all atoms": 0.04}, "gap_eV": {"r²SCAN+rVV10": 1.43, "HSE06-D3(BJ)": 1.88}, "band_edges_from_the_vacuum_eV": {"r²SCAN+rVV10": {"highest_filled": -6.86, "lowest_empty": -5.43}, "HSE06-D3(BJ)": {"highest_filled": -7.23, "lowest_empty": -5.35}}, "dipole_e_Å": -1.1}, {"state": "the arriving gas", "is": "a molecule of F₂", "lengths_Å": {"F81–F82": 1.4}, "bonded_neighbours_Å": {"F81": "F82 1.40", "F82": "F81 1.40"}, "loewdin_charges_e": {"F81": 0.02, "F82": 0.02, "mean of all atoms": 0.02}, "homo_lumo_gap_eV": {"r²SCAN+rVV10": 4.73, "HSE06-D3(BJ)": 7.19}}, {"state": "the path's start", "is": "a minimum", "energy_eV": -0.22, "lengths_Å": {"F81–F82": 1.42, "Ge49–F81": 3.17}, "bonded_neighbours_Å": {"Ge49": "F73 1.75, Si41 2.39, Si48 2.40, Si52 2.45", "F81": "F82 1.42", "F82": "F81 1.42"}, "loewdin_charges_e": {"Ge49": 0.51, "F81": 0.01, "F82": -0.01, "mean of all atoms": 0.04}, "gap_eV": {"r²SCAN+rVV10": 1.07, "HSE06-D3(BJ)": 1.89}, "dipole_e_Å": -1.1}, {"state": "the saddle", "is": "a saddle", "energy_eV": -0.17, "lengths_Å": {"F81–F82": 1.45, "Ge49–F81": 3.03}, "imaginary_wavenumber_per_cm": 129, "bonded_neighbours_Å": {"Ge49": "F73 1.76, Si41 2.39, Si48 2.40, Si52 2.45", "F81": "F82 1.45", "F82": "F81 1.45"}, "loewdin_charges_e": {"Ge49": 0.51, "F81": 0.0, "F82": -0.04, "mean of all atoms": 0.04}, "gap_eV": {"r²SCAN+rVV10": 0.48, "HSE06-D3(BJ)": 1.45}, "dipole_e_Å": -1.12}, {"state": "the path's end", "is": "a minimum", "energy_eV": -5.92, "lengths_Å": {"F81–F82": 2.64, "Ge49–F81": 3.02}, "bonded_neighbours_Å": {"Ge49": "F73 1.75, Si48 2.38, Si41 2.40, Si52 2.44", "F81": "Si48 1.67", "F82": "Si53 1.73, Si45 1.84"}, "loewdin_charges_e": {"Ge49": 0.48, "F81": -0.51, "F82": -0.38, "mean of all atoms": 0.05}, "gap_eV": {"r²SCAN+rVV10": 1.36, "HSE06-D3(BJ)": 1.77}, "dipole_e_Å": -1.11, "other_bonds_since_the_reactants": "Si45–F82, Si48–F81 and Si53–F82 formed, and Si45–Si53 parted"}]}, "structures": {"about": "Positions in Å of the reacting groups and the atoms that hold them, with the vacuum along +z. The minima and saddles are r²SCAN+rVV10's. The slab is periodic in its plane, so two bonded atoms may be printed a cell apart.", "the path's start": "Si41 4.15 6.78 13.69; Si45 -1.43 6.85 13.77; Si48 1.39 4.00 13.76; Ge49 3.29 4.91 14.91; Si52 5.00 3.16 14.92; Si53 7.60 5.95 14.93; F73 3.03 5.36 16.59; F81 0.75 5.44 16.73; F82 -0.67 5.41 16.71", "the saddle": "Si41 4.15 6.78 13.70; Si45 -1.43 6.85 13.78; Si48 1.39 4.01 13.76; Ge49 3.30 4.90 14.92; Si52 5.01 3.15 14.92; Si53 7.59 5.95 14.95; F73 3.08 5.31 16.62; F81 0.82 5.47 16.58; F82 -0.55 5.49 16.10", "the path's end": "Si41 4.11 6.75 13.68; Si45 -1.19 7.05 13.53; Si48 1.13 4.26 14.24; Ge49 3.28 4.92 14.99; Si52 4.96 3.15 14.91; Si53 7.15 5.79 15.20; F73 3.27 5.50 16.65; F81 0.30 5.15 15.38; F82 -2.07 6.22 14.93"}, "notes_on_the_results": {"doubts": ["By the path's end, Si45–Si53 parted too. The search didn't ask for that, and the energies include it."]}, "run_times": ["r²SCAN+rVV10 relaxation, with the learned potential PET-MAD choosing the steps, 6 runs (80 to 82 atoms): 29 to 97 s each on 16 vCPUs (AMD EPYC).", "r²SCAN+rVV10 single point, with a search for lower electronic states, 9 runs (80 to 82 atoms): 47 to 124 s each on 16 vCPUs (AMD EPYC, Intel Xeon).", "search for the step's paths with the learned potential PET-MAD and D3(BJ), 2 runs (82 atoms): 744 to 1,752 s each on 16 vCPUs (AMD EPYC).", "starts for a second search with the learned potential PET-MAD and D3(BJ), 2 runs (82 atoms): 277 to 408 s each on 8 vCPUs (AMD EPYC).", "searches for saddles and their ends with a learned potential, and not DFT, 2 runs (82 atoms): 162 to 189 s each on one shared H100.", "r²SCAN+rVV10 relaxation of a molecule in the DFT code, with the learned potential PET-MAD choosing the steps (2 atoms): 16 s on 8 vCPUs (AMD EPYC).", "r²SCAN+rVV10 single point of a molecule in the DFT code, with a search for lower electronic states (2 atoms): 18 s on 8 vCPUs (AMD EPYC).", "r²SCAN+rVV10 search for saddles and their ends in the DFT code, with the learned potential PET-MAD choosing the steps, 2 runs (82 atoms): 1,362 to 1,912 s each on 16 vCPUs (AMD EPYC).", "search for the lowest product with the learned potential PET-MAD and D3(BJ) (82 atoms): 355 s on 16 vCPUs (AMD EPYC).", "rev-vdW-DF2 single point of a molecule in the DFT code, with a search for lower electronic states (2 atoms): 8 s on 8 vCPUs (AMD EPYC).", "RPBE single point of a molecule in the DFT code, with a search for lower electronic states (2 atoms): 5 s on 8 vCPUs (AMD EPYC).", "HSE06-D3(BJ) single point of a molecule in the DFT code, with a search for lower electronic states (2 atoms): 14 s on 8 vCPUs (AMD EPYC).", "ωB97M-V single point of a molecule in the DFT code, with a search for lower electronic states (2 atoms): 33 s on 8 vCPUs (AMD EPYC).", "rev-vdW-DF2 single point, with a search for lower electronic states, 2 runs (80 to 82 atoms): 36 to 85 s each on 16 vCPUs (AMD EPYC, Intel Xeon).", "RPBE single point, with a search for lower electronic states, 2 runs (80 to 82 atoms): 35 to 57 s each on 16 vCPUs (AMD EPYC).", "HSE06-D3(BJ) single point, with a search for lower electronic states (80 atoms): 17 s on one H100.", "ωB97M-V single point, with a search for lower electronic states, 2 runs (80 to 82 atoms): 36 to 38 s each on one H200.", "HSE06-D3(BJ) single point, with a search for lower electronic states (82 atoms): 20 s on one H200.", "r²SCAN+rVV10 force constants by finite differences in the DFT code, 6 runs (80 to 82 atoms): 679 to 920 s each on 16 vCPUs (AMD EPYC 9755, Intel Xeon 6975P-C).", "r²SCAN+rVV10 force constants by finite differences in the DFT code (2 atoms): 20 s on 8 vCPUs (AMD EPYC).", "rev-vdW-DF2 single points on 3 structures in the DFT code, with a search for lower electronic states (82 atoms): 164 s on 16 vCPUs (AMD EPYC).", "RPBE single points on 3 structures in the DFT code, with a search for lower electronic states (82 atoms): 194 s on 16 vCPUs (Intel Xeon).", "HSE06-D3(BJ) single points on 3 structures in the DFT code, with a search for lower electronic states (82 atoms): 52 s on one H200.", "search for open lines to the bond with the learned potential PET-MAD and D3(BJ) (82 atoms): 543 s on 16 vCPUs (AMD EPYC).", "search for an intact product with the learned potential PET-MAD and D3(BJ) (82 atoms): 335 s on 16 vCPUs (AMD EPYC)."]}